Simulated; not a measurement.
{"material": "amorphous Hf₈₅La₁₅ oxynitride with 38% N", "family": "amorphous high-κ oxides", "design": {"base": "Hf", "second": "La", "second_percent": 15, "third": null, "third_percent": 0, "fourth": null, "fourth_percent": 0, "nitrogen": 38}, "nominal_atomic_percent": {"Hf": 32.47, "La": 5.73, "N": 23.48, "O": 38.31}, "method": "One cell of this glass, which learned potentials quenched from the melt and DFT then relaxed. One cell's values scatter about the glass's. Springs kept the hot anions from pairing. So fast a quench leaves more disorder than a real glass has, and the composition may really crystallise or unmix. VASP then calculated the cells in r²SCAN+rVV10 at one k-point, without spin. A cell counts as relaxed if no force is over 0.15 eV/Å. A learned potential proposes how the ions follow a strain or a field, and directions in which it slides are pinned. That can leave one cell's modulus a fifth too high. The moduli are Voigt's averages, an upper bound. Neighbours are counted within 1.32 times the cation's usual distance to its three nearest anions, and their means are over the cations. The mean bond length averages each kind of bond's median. The formation energy is from the elements' crystals and molecules, whose runs had their own cutoff and k-meshes, with no correction. The electrons' responses are plain r²SCAN's. The spectrum is of independent electrons on a finer mesh, with the empty bands raised by HSE06's shift. Tauc's line is fitted where α is 30,000 to 200,000 per cm, and no gap is given where it ends well below the cells' lowest transitions. The index is at 633 nm, from ε∞ in a finite field, with that spectrum's dispersion.", "check_against_measurements": {"summary": "Against measurements on dense films and bulk glasses of oxides and oxynitrides, this method's mean error, and its root-mean-square error in a change, were: density 1% low and 5% (45 cases); Young's modulus 18% low and 21% (29 cases); index 1% high and 3% (34 cases); dielectric constant κ 3% low and 37% (76 cases); Tauc gap 13% low and 23% (31 cases, and 1 with no value). Over amorphous materials of all sorts, they were 1% high and 2% for 50 bond lengths, and 1% high and 13% for 53 coordination numbers. No formation energy or thermal conductivity was compared.", "properties": {"density": {"bar": "met", "least_change_taken_as_resolved": "12%"}, "Young's modulus": {"bar": "missed, with an error in a change of 21% (23% among films), against a bar of 11% and 64% for predicting no change", "least_change_taken_as_resolved": "26%"}, "refractive index": {"bar": "missed, with an error in a change of 4.1% among films, against a bar of 3.5% and 19% for predicting no change", "least_change_taken_as_resolved": "7%"}, "dielectric constant κ": {"bar": "missed, with an error in a change of 37% (45% among films), against a bar of 15% and 90% for predicting no change", "least_change_taken_as_resolved": "57%"}, "Tauc gap": {"bar": "missed, with an error in a change of 23%, against a bar of 9% and 39% for predicting no change", "least_change_taken_as_resolved": "26%"}, "mean bond length": {"bar": "missed, with an error in a change of 2.7% among films, against a bar of 2% and 22% for predicting no change", "least_change_taken_as_resolved": "4%"}, "mean coordination number": {"bar": "missed, with an error in a change of 13% (15% among films), against a bar of 10% and 69% for predicting no change", "least_change_taken_as_resolved": "17%"}}}, "atoms_in_the_cell": {"Hf": 33, "La": 6, "N": 24, "O": 39}, "density_g_per_cm3": 9.29, "youngs_modulus_gpa": 144.901, "mean_coordination": 6.179, "mean_bond_length_angstrom": 2.202, "formation_energy_ev_per_atom": -2.952, "bulk_modulus_gpa": 145.043, "shear_modulus_gpa": 54.331, "failures": [], "structure_from_the_learned_potential": {"cubic_cell_side_angstrom": 11.123, "positions_angstrom": {"Hf": [[0.271, 10.127, 1.865], [5.56, 6.309, 1.016], [5.166, 7.757, 7.546], [10.722, 6.159, 1.146], [7.589, 6.788, 9.629], [3.654, 10.587, 6.739], [1.09, 1.676, 4.776], [6.326, 0.305, 2.436], [6.709, 2.103, 7.71], [9.187, 0.693, 10.148], [3.549, 5.609, 5.999], [6.706, 9.754, 10.37], [2.576, 7.703, 1.362], [6.941, 10.295, 7.135], [2.328, 7.671, 9.057], [9.743, 7.922, 7.012], [0.174, 10.597, 8.134], [9.839, 2.169, 7.019], [4.477, 2.453, 5.524], [2.311, 4.662, 3.382], [7.757, 2.364, 4.616], [4.639, 2.78, 2.43], [2.871, 10.531, 10.168], [4.369, 4.862, 9.061], [6.19, 5.213, 4.213], [2.108, 4.81, 0.236], [3.016, 10.967, 2.895], [5.099, 8.222, 4.279], [10.562, 8.295, 10.182], [5.318, 1.444, 10.442], [9.467, 10.95, 4.998], [7.558, 3.6, 0.969], [7.252, 5.119, 7.025]], "La": [[10.328, 4.898, 4.751], [10.472, 4.958, 9.063], [8.657, 8.336, 2.572], [1.216, 8.308, 4.736], [10.614, 2.416, 1.751], [1.995, 2.431, 8.259]], "N": [[9.914, 2.06, 4.811], [9.542, 9.811, 9.269], [3.587, 9.076, 8.151], [8.724, 6.313, 7.801], [1.545, 6.063, 2.163], [8.062, 0.994, 6.504], [2.014, 9.14, 2.631], [3.461, 6.402, 7.917], [10.561, 1.361, 8.808], [4.063, 5.704, 10.964], [6.787, 8.683, 8.576], [6.197, 2.146, 1.015], [5.863, 1.944, 3.847], [5.19, 0.83, 6.987], [0.089, 4.289, 0.377], [5.672, 6.348, 5.839], [10.654, 8.381, 1.104], [7.098, 0.545, 9.386], [6.321, 3.337, 6.098], [9.475, 6.556, 10.525], [4.194, 4.367, 4.283], [6.084, 5.876, 8.525], [10.281, 9.731, 3.607], [5.491, 9.296, 6.057]], "O": [[8.414, 3.481, 7.886], [3.433, 7.523, 5.046], [3.186, 1.864, 3.797], [5.549, 3.063, 9.227], [2.736, 10.406, 4.947], [2.908, 3.613, 1.657], [4.306, 7.323, 2.298], [3.369, 1.466, 10.06], [1.009, 0.684, 3.058], [0.056, 3.679, 6.956], [1.989, 10.923, 0.779], [9.519, 6.106, 2.682], [5.907, 4.602, 2.188], [1.117, 9.423, 9.604], [8.462, 3.187, 2.698], [8.55, 9.429, 6.156], [4.924, 10.516, 10.564], [10.264, 0.327, 0.709], [0.809, 3.411, 3.686], [2.255, 4.344, 9.435], [1.322, 6.765, 10.775], [2.591, 1.713, 6.166], [2.142, 0.086, 8.209], [3.79, 3.856, 7.107], [3.221, 8.527, 10.761], [6.602, 7.066, 3.349], [4.342, 0.821, 1.702], [7.919, 0.298, 3.748], [10.276, 7.109, 5.353], [7.432, 10.339, 1.094], [8.881, 2.558, 11.038], [6.646, 7.844, 0.134], [5.065, 9.991, 3.194], [7.08, 5.287, 11.075], [1.696, 5.553, 5.138], [0.047, 0.561, 6.283], [0.221, 7.22, 8.418], [8.021, 4.702, 4.953], [0.189, 9.216, 6.687]]}}, "structure_relaxed_by_dft": {"cubic_cell_side_angstrom": 11.116, "positions_angstrom": {"Hf": [[0.255, 10.086, 1.897], [5.577, 6.354, 0.997], [5.119, 7.793, 7.481], [10.728, 6.113, 1.168], [7.58, 6.796, 9.611], [3.596, 10.635, 6.68], [1.19, 1.466, 4.766], [6.386, 0.37, 2.4], [6.679, 2.107, 7.744], [9.109, 0.674, 10.242], [3.546, 5.611, 6.0], [6.702, 9.756, 10.279], [2.566, 7.73, 1.34], [6.885, 10.324, 7.054], [2.273, 7.641, 9.012], [9.66, 7.955, 7.042], [0.133, 10.58, 8.182], [9.814, 2.137, 7.074], [4.493, 2.45, 5.496], [2.293, 4.634, 3.389], [7.759, 2.397, 4.613], [4.659, 2.83, 2.387], [2.886, 10.474, 10.082], [4.378, 4.859, 9.058], [6.185, 5.2, 4.215], [2.125, 4.8, 0.247], [3.041, 10.995, 2.734], [5.075, 8.259, 4.199], [10.554, 8.266, 10.26], [5.283, 1.413, 10.489], [9.461, 10.991, 5.027], [7.583, 3.654, 0.965], [7.235, 5.112, 7.011]], "La": [[10.42, 4.806, 4.965], [10.463, 4.915, 9.111], [8.909, 7.996, 3.294], [1.247, 8.344, 4.786], [10.598, 2.407, 1.833], [1.979, 2.434, 8.26]], "N": [[9.929, 2.052, 4.823], [9.482, 9.724, 9.267], [3.509, 9.09, 8.09], [8.731, 6.284, 7.784], [1.614, 6.039, 2.107], [8.063, 0.995, 6.506], [2.045, 9.121, 2.683], [3.464, 6.402, 7.908], [10.498, 1.32, 8.853], [4.081, 5.661, 10.979], [6.772, 8.699, 8.465], [6.193, 2.255, 1.0], [5.895, 1.982, 3.795], [5.181, 0.836, 6.915], [0.1, 4.252, 0.373], [5.65, 6.338, 5.823], [10.645, 8.3, 1.217], [7.043, 0.572, 9.294], [6.327, 3.341, 6.066], [9.465, 6.527, 10.535], [4.182, 4.367, 4.251], [6.08, 5.891, 8.501], [10.427, 9.783, 3.719], [5.401, 9.333, 5.997]], "O": [[8.381, 3.47, 7.89], [3.449, 7.551, 5.063], [3.27, 1.779, 3.769], [5.489, 3.036, 9.233], [2.506, 10.563, 4.934], [2.863, 3.568, 1.674], [4.324, 7.379, 2.268], [3.34, 1.424, 10.028], [1.066, 0.729, 2.905], [0.029, 3.682, 7.05], [2.08, 10.783, 0.774], [9.679, 5.872, 2.802], [5.93, 4.663, 2.187], [1.086, 9.412, 9.622], [8.437, 3.152, 2.693], [8.457, 9.381, 6.016], [4.905, 10.472, 10.483], [10.303, 0.322, 0.732], [0.881, 3.318, 3.812], [2.269, 4.354, 9.42], [1.285, 6.759, 10.756], [2.629, 1.723, 6.174], [2.102, 0.085, 8.185], [3.794, 3.861, 7.084], [3.229, 8.456, 10.686], [6.629, 7.105, 3.377], [4.397, 0.869, 1.564], [7.952, 0.304, 3.724], [10.13, 7.171, 5.276], [7.447, 10.693, 0.833], [8.867, 2.552, 11.036], [6.597, 7.888, 0.051], [5.069, 10.061, 3.147], [7.073, 5.323, 11.044], [1.683, 5.593, 5.123], [0.046, 0.578, 6.347], [0.188, 7.226, 8.398], [8.042, 4.721, 4.946], [0.093, 9.231, 6.698]]}}, "run_times": ["melt and quench on the learned potential PET-MAD-S 1.6 (with VASP's single points, to correct its pressure), 6 runs (100 to 102 atoms): 4,204 to 6,173 s each on 4 vCPUs (Intel Xeon).", "r²SCAN+rVV10 relaxation in VASP, 6 runs (100 to 102 atoms): 1,071 to 7,020 s each on 16 vCPUs (AMD EPYC, Intel Xeon).", "r²SCAN response to a field in VASP, 4 runs (102 atoms): 1,774 to 4,652 s each on 16 vCPUs (AMD EPYC, Intel Xeon).", "r²SCAN+rVV10 force constants in VASP, 4 runs (102 atoms): 1,076 to 1,213 s each on 16 vCPUs (AMD EPYC).", "r²SCAN+rVV10 elastic constants in VASP, 6 runs (100 to 102 atoms): 1,475 to 2,035 s each on 16 vCPUs (AMD EPYC).", "HSE06 levels in VASP, 4 runs (102 atoms): 472 to 572 s each on 16 vCPUs (AMD EPYC).", "r²SCAN optical spectrum in VASP, 4 runs (102 atoms): 1,140 to 1,505 s each on 16 vCPUs (AMD EPYC)."]}